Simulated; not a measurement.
{"formula": "Sc5Ti", "space_group": "Cmmm", "property": "orbital make-up of the electronic states", "method": {"name": "r²SCAN, with Löwdin's projections of the states", "program": "our DFT code", "known_error": "In our tests on 61 crystals, our DFT code and VASP agreed within 0.05 eV on a centre and 1 point on a share nine times in ten, but another choice of orbitals often changes a share by 10 to 60% of itself, and typically moves a centre by 0.1 eV, or by 0.3 for an early metal's d and 0.7 for a metal's p."}, "notes": ["Our DFT code projects the states on free atoms' orbitals, made orthogonal by Löwdin's method, and our own script averages over energy, so counts and shares are approximate.", "A shell's centre is the mean energy of the middle 80% of its filled states, over all its element's atoms, and its marks are the means around their 10% and 90% points. Its count includes its share of the bonds, so a formally empty shell has one too.", "Energies are from the Fermi level, and states are counted down to −17 eV. A shell may have gaps between its marks, so its centre is a mean and needn't be a level. Weight in a distant band can pull a mark far out, and the centre too.", "Densities of states are of both spins, and are converged to about 5%, except beside narrow peaks and in dips. Those at the Fermi level are averaged over about 0.1 eV, so beside a steep edge they take in its tail.", "The rest of the states lies in shells that aren't named, such as most elements' outer s, or in no orbital, as between the atoms. Most metals' empty p shells aren't projected on, so their neighbours' counts and shares take in part of that weight.", "The d shell of Sc is wide enough to take in part of the neighbours' states, so its weight in the filled states and at the Fermi level can be too high.", "The remaining notes are on the crystal's structure and ground state.", "r²SCAN can give a metal moments that are too large, or that the real one lacks, and can choose the wrong order."], "structure": {"cell": {"a": 4.791, "b": 12.473, "c": 4.791}, "sites": [["Sc", "2a", 0, 0, 0], ["Sc", "4i", 0, 0.3357, 0], ["Sc", "4j", 0, 0.1644, 0.5], ["Ti", "2c", 0.5, 0, 0.5]], "relaxed_in": "r²SCAN", "starting_structure": "a calculated one from the Alexandria database"}, "values": {"filled_shells": {"Sc 3d": {"electrons_per_atom": 1.9, "centre_eV": -1.01, "lower_mark_eV": -2.2, "upper_mark_eV": -0.3}, "Ti 3d": {"electrons_per_atom": 2.8, "centre_eV": -1.06, "lower_mark_eV": -1.9, "upper_mark_eV": -0.4}}, "states_at_the_fermi_level_per_eV_per_atom": 0.89, "mean_states_per_eV_per_atom_in_ranges_from_the_fermi_level": {"−1.5 to 0 eV": 1.24, "−0.3 to 0 eV": 0.78, "0 to 0.3 eV": 1.29, "0 to 1.5 eV": 1.66}, "shares_at_the_fermi_level_percent": {"Sc 3d": 73, "Ti 3d": 14, "the rest": 13}, "states_at_the_fermi_level_per_eV_per_atom_of_its_element": {"Sc 3d": 0.78, "Ti 3d": 0.74}}, "ground_state": {"method": "r²SCAN", "program": "our DFT code", "energy_above_hull_meV_per_atom": 108, "magnetic_order": "ferromagnetic"}, "notes_on_the_results": {"notes": ["Within 1.5 eV of the Fermi level the density of states, per eV and atom and averaged over about 0.1 eV, is highest (2.51) at +0.90 eV. It stays above half of that from +0.12 to +1.33 eV. Within 1.5 eV of the Fermi level it is lowest (0.74) at −0.10 eV."]}, "run_times": {"this_property": ["Our DFT code, r²SCAN single point with density of states (6 atoms, 8×8×8 k-mesh, 3,150-point k-mesh for the density of states, spin-polarised): 32 s on 16 vCPUs (AMD EPYC)."]}}